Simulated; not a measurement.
{"formula": "NpNiSn", "space_group": "Pnma", "property": "electric field gradients and quadrupole couplings", "method": {"name": "r²SCAN", "program": "our DFT code", "known_error": "In our tests on 74 crystals, none a known magnet or with a U, 83 quadrupole couplings lay typically 10% from the measured ones, but small ones can be far off, and in four salts with nearly degenerate d orbitals Fe's Mössbauer splittings were mostly 1.6 to 3 times too large."}, "notes": ["The gradients are for atoms at rest. Vzz is the tensor's principal value of largest size. A coupling is the size of eQVzz/h, for the isotope's tabulated quadrupole moment Q (Stone, IAEA, INDC(NDS)-0833, 2021).", "Spin–orbit coupling is left out, which can move the gradients at and beside Np and Sn. In our tests it moved some heavy elements' by next to nothing, and Bi's in Bi₂Se₃ by over half.", "The gradient at Ni is less sure than the known error says. In our repeats of gradients over 0.3 × 10²¹ V/m² that passed our other checks, our DFT code's and VASP's sizes differed by over a quarter at 17 of 48 sites of Ni and 12 of 44 of Ir, against 4% of all others.", "The gradients are those of the magnetic state, whose order, uneven filling of the orbitals or slight distortion can give a site a gradient or an asymmetry that the structure's symmetry forbids. Where it makes a site's atoms differ, the largest is given. An NQR line leaves out the hyperfine field of that order, which would split it.", "The remaining notes are on the crystal's structure and ground state.", "A partly filled 5f shell has several states in r²SCAN, and a calculation can end in one that is up to 0.1 eV per atom above the lowest, with another gap and another ranking of the magnetic orders. In our tests, r²SCAN's volumes for metals with moments on uranium, plutonium or americium ran from 6% too small to 15% too large.", "The ground state's moments on neptunium are the spins alone, without the orbital moments that spin–orbit coupling brings. The real moments on neptunium, and their order, may be quite different, and in many such metals they vanish.", "DFT can miss strong correlation in the 5f bands of neptunium, so the real states at the Fermi level may be quite different.", "r²SCAN can give a metal moments that are too large, or that the real one lacks, and can choose the wrong order."], "caution": "Some of these results are doubtful; see the notes after them.", "values": {"sites": {"Np": {"Vzz_1e21_V_per_m2": null}, "Ni": {"Vzz_1e21_V_per_m2": 1.59, "asymmetry": 0.92, "Vzz_axis": "at 73° to its shortest bond (to Sn)", "isotope": "61Ni", "quadrupole_coupling_size_MHz": 6.22, "highest_NQR_line_MHz": 3.53}, "Sn": {"Vzz_1e21_V_per_m2": -3.79, "asymmetry": 0.61}}}, "structure": {"cell": {"a": 7.557, "b": 4.618, "c": 7.176}, "sites": [["Np", "4c", 0.0319, 0.25, 0.1858], ["Ni", "4c", 0.3223, 0.25, 0.9257], ["Sn", "4c", 0.1807, 0.25, 0.6003]], "relaxed_in": "r²SCAN", "starting_structure": "a calculated one from the Materials Project"}, "ground_state": {"method": "r²SCAN", "program": "our DFT code", "energy_above_hull_meV_per_atom": 0, "magnetic_order": "antiferromagnetic"}, "notes_on_the_results": {"notes": ["In 10²¹ V/m², Vzz comes out as +19.0 (asymmetry 0.87) at Np. That isn't given as a value, since the f shell may be partly filled, and this calculation can't be relied on for which of its orbitals are filled.", "By Löwdin's projections, Ni's d orbitals hold 8.87 electrons, and dxy + dx²−y² − (dxz + dyz)/2 − dz² is +0.03, with z along the axis of Vzz. These counts move charge from anions to cations, so they compare only between sites with like neighbours, and to about 0.03 electron. A positive imbalance makes Vzz more positive, but uneven p orbitals, which aren't counted, often outweigh it.", "At Sn, a coarser mesh of k-points may change the gradient by up to a quarter, or by 0.04 × 10²¹ V/m² where it is small.", "Where the asymmetry is near 1, Vzz's sign and axis say little.", "The remaining notes are on the crystal's structure and ground state.", "A distortion to a lower symmetry strains the crystal by up to 0.4% and shifts atoms by up to 0.01 Å, which is averaged out in the structure that is given."]}, "run_times": {"this_property": ["Our DFT code, r²SCAN single point with electric field gradients, 2 runs (24 atoms, spin-polarised): 25 min (200 k-points) and 3.8 h (360 k-points) on 16 vCPUs (AMD EPYC).", "Our DFT code, r²SCAN single point (24 atoms, 192 k-points, spin-polarised): 19 min on 16 vCPUs (AMD EPYC).", "Together these used 73 vCPU-hours."]}}